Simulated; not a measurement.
{"step": "Ti(NH2)CpCl2* + H* → Ti(NH2)CpCl* + HCl*", "abbreviations": {"Cp": "cyclopentadienyl, C5H5"}, "face": "TiN(100)", "about": "Part of a network of reactions for the thermal atomic layer deposition of TiN on itself. The slab was cut from the crystal at rev-vdW-DF2's lattice (a = 4.230 Å), and is 6.4 Å thick, with its lowest 50% of atoms held and N and Ti outermost. In rev-vdW-DF2 it had the lowest surface energy of 6 endings with the film's own formula, of 6 low-index faces that aren't polar, each in its smallest cell. In rev-vdW-DF2's tests of this slab with Cl, CO and an adatom, a finer k-mesh than the energies' moved an energy of adsorption by up to 0.03 eV (1.4%), a wider cell (where the site was the same) by 0.010 eV (0.5%), and more held layers by 0.12 eV (6.2%), where the percentages are of those energies' mean size. Its low work function can bring the program's warning of density in the vacuum, but 7.5 Å more vacuum moved the energies of NH₃, NH₂ and Br by under 0.001 eV (0.1% of their binding). Vibrations are taken on a rigid slab, so by the reduced mass the stretch of a bond to one of its N, other than H's, can be a quarter or more too low.", "method": "Plane-wave PAW DFT in our DFT code. rev-vdW-DF2 made the structures and vibrations, from starts that learned potentials proposed, and r²SCAN+rVV10, optB88-vdW and RPBE are single points on those structures. optB88-vdW is close kin to rev-vdW-DF2, so their agreement shows little, and RPBE has no dispersion, so it binds large fragments too weakly. A star marks what is adsorbed. Each fragment is alone in its cell on a clean face, where a film that grows is crowded and rough. Energies are electronic, with no zero-point energy unless they say so. The slab is Ti48N48, with its lowest 48 atoms held, in a cell of 1.07 nm² by 25 Å, with a dipole correction. Its k-mesh is 2×2 shifted for structures and 3×3 for energies, which are extrapolated from a Gaussian smearing of 0.2 eV. Each energy had a search for lower electronic states. rev-vdW-DF2's also tested for a magnet, and the other methods have spin only where it found one. Wavenumbers are with the slab held still, so by the reduced mass the stretch of a bond to one of its atoms is too low, by up to about half where that atom is much the lighter. Reactants and products are each at their lowest found, and apart, from runs that aren't among those timed here. Atoms count as bonded within 1.22 times the sum of their covalent radii plus 0.1 Å, and hollows of different stacking aren't told apart.", "search": "The learned potential PET-MAD began 36 scans and 80 guesses with the bonds half made, and refined the lowest. Another learned potential climbed from 32 copies of the lowest tops. DFT tried 1 of the lowest paths, and a lower one may exist. Moves between sites and conformers are taken to be faster than the step. One calculator jumped between all these structures, which is the likely cause of any warning on its trajectory's energy.", "known_errors": ["Against 15 barriers of small molecules on Ru, Rh, Ir and NiAl, derived from measurements (three are those of functionals that match molecular beams, one of them RPBE), the mean absolute error was 0.41 eV (46% of the mean size) in rev-vdW-DF2, 0.50 (55%) in r²SCAN+rVV10, 0.35 (39%) in optB88-vdW and 0.16 (18%) in RPBE. On average rev-vdW-DF2 put the 7 from the gas 0.56 eV (77%) too low, the 5 splittings on the surface 0.29 eV (31%) too low and the 3 recombinations 0.28 eV (22%) too high. In rev-vdW-DF2, 29 differences between them of over 0.2 eV (0.87 on average) were 58% off, and 86% had the right sign. So rev-vdW-DF2 missed our pass mark (0.2 eV and 25%, with differences under 50% off and 85% right in sign). RPBE met it. Trends between faces are barely tested. No measured case had a halogen, a precursor or a large ligand, or was on Mo or a silicide.", "In all 26 whole reactions that were checked against tabulated enthalpies (of metal halides, carbonyls and RuO₄), all four methods put the way from the gaseous precursor to the film too far uphill, by a mean 1.6 to 1.9 eV a molecule (47% to 57% of the mean size). Their spread doesn't show this error, and how it's shared among the steps is unknown.", "A random 162 steps were searched again on PET-MAD alone, about three times as hard and from another seed. In rev-vdW-DF2 its top was over 0.1 eV lower (about 14% of a typical barrier) in 24, and that much higher in 11. Only 10 of the lower ones were converged saddles that lead to the products, and those were at most 0.5 eV lower.", "As a test of the program alone, VASP made r²SCAN+rVV10 single points on the same structures for 1099 steps of smaller fragments without spin. Its barriers differed from our DFT code's by a mean 0.004 eV (0.6% of their mean size), and by at most 0.03."], "outcome": "On the lowest proposed path DFT couldn't converge this step's saddle, so the barrier is only an estimate, which may be too high or too low. The top is no stationary point: DFT relaxed it with its reacting coordinates held where PET-MAD's path was highest, and with springs on any other bond within the adsorbate that was about to part. Its distances from the slab were held too, as a first relaxation slid away from that point or was otherwise unsound. ", "in_rev-vdW-DF2": {"apart": {"Ti(NH2)CpCl2*": "Ti to 1 N and 4 Ti; Cl to 1 Ti (×2); N to 1 Ti", "H*": "H to 1 Ti", "Ti(NH2)CpCl*": "Ti to 1 N and 4 Ti; Cl to 1 Ti; N to 1 Ti"}, "at_the_top": {"bonds_to_the_slab_Å": {"Cl12–Ti(s)": [2.69], "N14–Ti(s)": [2.21], "H17–N(s)": [1.08]}, "own_bonds_Å": {"Ti1–C2": 2.37, "Ti1–C4": 2.39, "C2–C4": 1.42, "Ti1–C6": 2.35, "C4–C6": 1.42, "Ti1–C8": 2.3, "C6–C8": 1.42, "Ti1–C10": 2.33, "C2–C10": 1.43, "C8–C10": 1.43, "Ti1–Cl13": 2.25, "Ti1–N14": 2.03}, "bader_charge_e": -0.35, "bader_charges_e": {"Ti1": 1.65, "C2": -0.17, "C4": -0.13, "C6": -0.12, "C8": -0.16, "C10": -0.2, "Cl12": -0.72, "Cl13": -0.61, "N14": -1.25}, "work_function_eV": {"clean": 3.17, "with_it": 3.81}, "d_band_centre_of_the_bonded_atoms_when_clean_eV": 0.8, "moment_of_the_cell_μB": 1.1, "largest_move_of_a_slab_atom_Å": 0.17, "wavenumbers_cm-1": "77i 37i 27 42 54 69 83 94 99 123 162 231 273 287 318 352 394 440 521 589 595 705 722 745 770 781 794 818 825 848 865 893 988 1005 1043 1056 1112 1241 1339 1349 1412 1418 1466 2389 3056 3119 3134 3139 3160 3331 3408"}}, "notes": ["HCl* has no energy, as it relaxed to Cl* + H*."], "run_times": ["a search for a fragment's poses with the learned potential PET-MAD (112 atoms): 765 s on 16 vCPUs (AMD EPYC).", "a search for a step's saddles with the learned potential PET-MAD (113 atoms): 4,780 s on 16 vCPUs (Intel Xeon).", "rev-vdW-DF2 search for a saddle and its ends in our DFT code, with the learned potential PET-MAD choosing the steps, 2 runs (113 atoms): 1,844 to 2,338 s each on 16 vCPUs (AMD EPYC, Intel Xeon).", "rev-vdW-DF2 relaxation of a slab in our DFT code (96 atoms): 72 s on 16 vCPUs (Intel Xeon).", "rev-vdW-DF2 single point on a slab in our DFT code, with a search for lower electronic states, 2 runs (96 atoms): 53 to 339 s each on 16 vCPUs (AMD EPYC, Intel Xeon).", "r²SCAN+rVV10 single point on a slab in our DFT code, with a search for lower electronic states (96 atoms): 141 s on 16 vCPUs (AMD EPYC).", "optB88-vdW single point on a slab in our DFT code, with a search for lower electronic states (96 atoms): 53 s on 16 vCPUs (AMD EPYC).", "RPBE single point on a slab in our DFT code, with a search for lower electronic states (96 atoms): 125 s on 16 vCPUs (Intel Xeon).", "searches for saddles and their ends with a learned potential, and not DFT (113 atoms): 24 s on one shared H100.", "rev-vdW-DF2 relaxation of a held top in our DFT code, with the learned potential PET-MAD choosing the steps (113 atoms): 202 s on 16 vCPUs (Intel Xeon).", "rev-vdW-DF2 single point on a slab in our DFT code, with a search for lower electronic states (113 atoms): 156 s on 32 vCPUs (AMD EPYC).", "r²SCAN+rVV10 single point on a slab in our DFT code, with a search for lower electronic states (113 atoms): 364 s on 32 vCPUs (AMD EPYC).", "optB88-vdW single point on a slab in our DFT code, with a search for lower electronic states (113 atoms): 540 s on 32 vCPUs (Intel Xeon).", "RPBE single point on a slab in our DFT code, with a search for lower electronic states (113 atoms): 239 s on 32 vCPUs (AMD EPYC).", "rev-vdW-DF2 force constants of an adsorbate by finite differences in our DFT code, 3 runs (113 atoms): 720 to 2,041 s each on 16 vCPUs (AMD EPYC, Intel Xeon)."]}